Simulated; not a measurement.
{"material": "Ti₃Sb on 6H-SiC(0001)", "family": "contacts to silicon carbide", "design": {"semiconductor": "6H-SiC", "face": "(0001)", "contact": "Ti3Sb"}, "name": "Ti₃Sb on 6H-SiC(0001)", "semiconductor": "6H-SiC", "semiconductor_face": "(0001)", "contact": "Ti3Sb", "contact_structure": "relaxed from COD 1531827", "contact_space_group": "Pm-3n", "spin": "none, so any magnetic order is left out", "terminating_element": null, "segregated_element": null, "method": "Periodic cells of alternating semiconductor and contact, each with two interfaces and its own orientation of the contact, which takes the strain. The learned potential PET-MAD chose each cell's endings and arrangement. Our DFT code then relaxed all but the semiconductor's middle in r²SCAN (PAW, 480 eV). A barrier joins r²SCAN's Fermi level to the bulk's HSE06 band edges through the electrostatic potential in that middle, with spin–orbit coupling in the valence edge. It is the named face's, and the interface energy is the mean of that face's and the opposite one's. The interface energy is against the bulk semiconductor and the strained contact, whose strain energy is the learned potential's, at the chemical potentials given, which are in the middle of any range that is left free, and against the pure element for any added atoms. That with no reservoir has each cell at the potentials that favour it least, of those that the two crystals allow. A relaxation has settled once its forces are under 0.12 eV/Å and the next step promises under 0.03 eV, or once they are under 0.35 eV/Å and two steps have gained under 0.03 eV.", "check_against_measurements": {"summary": "This method failed its comparison with measurements on such contacts. Against 8 published barriers of cleanly laid or reacted contacts on bare 6H-SiC, it was 0.39 eV off (root mean square), and 0.18 eV too high on average. Seven more, on oxygen-covered 3C-SiC, were 0.71 eV too low. Over all 15, the difference between two contacts was 0.51 eV off, which is worse than the 0.41 eV of predicting none, and had the right sign in only 12 of 23 pairs that differ by 0.2 eV or more. Most compounds, and interface energies, are unchecked. The calculated gaps are 0.11 to 0.14 eV under the measured ones in Hara's thesis (Kyoto University). So these values are this method's, and aren't known to be a real contact's.", "properties": {}}, "notes": ["with one cell, the barrier is that of the arrangement found, and another search could give a different one", "on this polar face the barrier is rough, as the potential's slope in the semiconductor's middle is followed in a straight line to the face", "every interface is clean and at 0 K; the search lets the outer 3 to 4 Å of each crystal mix, which for a reactive metal can take up most or all of the contact, as that may be only 11 Å thick", "the search is short and can miss the lowest arrangement, and the barriers have no image lowering or band bending", "the k-mesh is shifted to leave out the zone's centre, so states at a band's very edge aren't sampled; a negative barrier means that the Fermi level lies in the band, and its size is rough", "VASP supplied the band edges' small steps from the k-mesh to the true extrema, and the spin–orbit shift", "the search could add or remove outer atoms, so the element that meets the contact needn't be the one that usually ends this face"], "electron_barrier_eV": 0.75, "hole_barrier_eV": 2.15, "hse06_band_gap_eV": 2.91, "interface_energy_J_per_m2": 0.92, "interface_energy_with_no_reservoir_J_per_m2": 1.3, "values_are": "means over the cells", "cells_without_a_result": 0, "barrier_standard_error_eV": 0.27, "barrier_standard_error_is": "from the 0.27 eV by which such a contact's cells usually scatter", "chemical_potentials_against_the_elements_eV": {"Si": -0.36, "C": -0.36, "Ti": -0.29, "Sb": -0.87}, "cells": [{"contact_face": "(210)", "contact_strains_percent": [5.8, 2.5], "area_angstrom2": 65.6, "formula": "C67Sb10Si64Ti37", "electron_barrier_eV": 0.75, "hole_barrier_eV": 2.15, "interface_energy_J_per_m2": 0.92, "rough_electron_barrier_at_the_opposite_face_eV": 0.67, "k_mesh": [6, 2, 1], "largest_force_eV_per_angstrom": 0.09, "relaxation_settled": true, "thickest_mixed_layer_angstrom": 0.1, "contact_atoms": 47, "contact_atoms_over_3.6_angstrom_from_the_semiconductors": 27, "structure_from_the_learned_potential": {"lattice_angstrom": [[0.0, 5.329, 0.0], [-12.307, 0.0, 0.0], [1.171, -0.246, 33.476]], "species": ["Ti", "Ti", "Ti", "Ti", "Sb", "Ti", "Ti", "Sb", "Ti", "Ti", "Ti", "Ti", "Ti", "Ti", "Ti", "C", "C", "C", "C", "C", "C", "C", "C", "Si", "Si", "Si", "Si", "Si", "Si", "Si", "Si", "C", "C", "C", "C", "C", "C", "C", "C", "Si", "Si", "Si", "Si", "Si", "Si", "Si", "Si", "C", "C", "C", "C", "C", "C", "C", "C", "Si", "Si", "Si", "Si", "Si", "Si", "Si", "Si", "C", "C", "C", "C", "C", "C", "C", "C", "Si", "Si", "Si", "Si", "Si", "Si", "Si", "Si", "C", "C", "C", "C", "C", "C", "C", "C", "Si", "Si", "Si", "Si", "Si", "Si", "Si", "Si", "C", "C", "C", "C", "C", "C", "C", "C", "Si", "Si", "Si", "Si", "Si", "Si", "Si", "Si", "C", "C", "C", "C", "C", "C", "C", "C", "Si", "Si", "Si", "Si", "Si", "Si", "Si", "Si", "C", "C", "C", "C", "C", "C", "C", "C", "Si", "Si", "Si", "Si", "Si", "Si", "Si", "Si", "Ti", "C", "Ti", "C", "C", "Ti", "Ti", "Ti", "Ti", "Sb", "Ti", "Sb", "Ti", "Ti", "Ti", "Ti", "Sb", "Ti", "Sb", "Ti", "Ti", "Ti", "Sb", "Ti", "Ti", "Ti", "Sb", "Ti", "Ti", "Ti", "Sb", "Ti", "Ti", "Ti", "Sb"], "cartesian_positions_angstrom": [[-4.408, 4.685, -14.637], [-9.377, 3.707, -14.275], [-0.078, 2.213, -14.223], [-6.191, 2.213, -14.236], [-3.148, 1.978, -14.249], [-9.424, 1.145, -14.148], [-1.782, 4.627, -14.002], [-6.908, 4.908, -13.332], [-12.158, 5.271, -12.15], [-10.701, 2.593, -11.939], [-7.743, 2.548, -11.929], [-1.537, 2.654, -11.916], [-3.141, 0.156, -11.906], [-4.62, 2.829, -11.944], [-9.22, 5.252, -11.769], [-12.311, 3.551, -10.437], [-1.537, 0.909, -10.434], [-3.08, 3.593, -10.439], [-10.779, 0.867, -10.4], [-4.569, 0.942, -10.413], [-9.221, 3.523, -10.378], [-6.138, 3.472, -10.399], [-7.726, 0.891, -10.364], [-1.532, 4.472, -9.77], [-12.308, 1.76, -9.758], [-4.66, 4.479, -9.784], [-7.62, 4.431, -9.758], [-10.791, 4.419, -9.737], [-6.145, 1.718, -9.748], [-3.074, 1.823, -9.715], [-9.228, 1.766, -9.682], [-1.539, 4.45, -7.888], [-0.004, 1.782, -7.879], [-4.618, 4.447, -7.89], [-10.772, 4.434, -7.867], [-7.687, 4.428, -7.872], [-6.152, 1.758, -7.86], [-3.068, 1.794, -7.854], [-9.244, 1.77, -7.829], [-3.081, 0.005, -7.243], [-0.002, 0.005, -7.236], [-1.534, 2.677, -7.23], [-4.622, 2.668, -7.237], [-9.226, 5.315, -7.227], [-7.686, 2.655, -7.225], [-10.776, 2.662, -7.217], [-6.154, 5.321, -7.224], [-9.23, -0.007, -5.345], [-10.774, 2.664, -5.34], [-6.154, 5.324, -5.342], [-7.692, 2.661, -5.343], [-3.078, 5.33, -5.355], [-4.617, 2.667, -5.35], [-0.002, 0.003, -5.352], [-1.537, 2.67, -5.348], [-10.771, 4.441, -4.713], [-0.003, 1.778, -4.713], [-7.691, 4.436, -4.712], [-9.231, 1.773, -4.715], [-4.614, 4.441, -4.715], [-6.152, 1.774, -4.715], [-1.54, 4.445, -4.716], [-3.078, 1.779, -4.719], [-10.768, 4.441, -2.831], [0.0, 1.776, -2.831], [-7.692, 4.441, -2.831], [-9.23, 1.776, -2.831], [-4.615, 4.441, -2.831], [-6.153, 1.776, -2.831], [-1.538, 4.441, -2.831], [-3.077, 1.776, -2.831], [0.0, 3.553, -2.204], [-1.538, 0.888, -2.204], [-9.23, 3.553, -2.204], [-10.768, 0.888, -2.204], [-6.153, 3.553, -2.204], [-7.692, 0.888, -2.204], [-3.077, 3.553, -2.204], [-4.615, 0.888, -2.204], [0.0, 3.553, -0.317], [-1.538, 0.888, -0.317], [-9.23, 3.553, -0.317], [-10.768, 0.888, -0.317], [-6.153, 3.553, -0.317], [-7.692, 0.888, -0.317], [-3.077, 3.553, -0.317], [-4.615, 0.888, -0.317], [-9.23, 0.0, 0.314], [-10.768, 2.664, 0.314], [-6.153, 5.329, 0.314], [-7.692, 2.664, 0.314], [-3.077, 5.329, 0.314], [-4.615, 2.664, 0.314], [0.0, 0.0, 0.314], [-1.538, 2.664, 0.314], [-9.23, 0.0, 2.206], [-10.768, 2.664, 2.206], [-6.153, 5.329, 2.206], [-7.692, 2.664, 2.206], [-3.077, 5.329, 2.206], [-4.615, 2.664, 2.206], [0.0, 0.0, 2.206], [-1.538, 2.664, 2.206], [0.0, 3.553, 2.831], [-1.538, 0.888, 2.831], [-9.23, 3.553, 2.831], [-10.768, 0.888, 2.831], [-6.153, 3.553, 2.831], [-7.692, 0.888, 2.831], [-3.077, 3.553, 2.831], [-4.615, 0.888, 2.831], [0.004, 3.544, 4.746], [-1.542, 0.87, 4.748], [-9.224, 3.566, 4.717], [-10.774, 0.889, 4.728], [-6.155, 3.552, 4.712], [-7.684, 0.906, 4.715], [-3.071, 3.544, 4.726], [-4.626, 0.897, 4.722], [-10.76, 4.444, 5.353], [-0.008, 1.764, 5.367], [-7.68, 4.463, 5.313], [-9.229, 1.786, 5.316], [-4.618, 4.443, 5.31], [-6.158, 1.793, 5.371], [-1.538, 4.414, 5.385], [-3.086, 1.766, 5.352], [-4.619, 4.447, 7.159], [-9.23, 1.796, 7.179], [-3.104, 1.746, 7.244], [-10.733, 4.444, 7.244], [-7.648, 4.505, 7.185], [-0.019, 1.746, 7.282], [-6.155, 1.814, 7.311], [-1.529, 4.371, 7.322], [-7.756, 2.757, 7.799], [-10.756, 2.646, 7.815], [-9.168, 0.038, 7.835], [-3.103, 5.273, 7.851], [-4.583, 2.74, 7.873], [-6.098, -0.005, 7.881], [-12.285, 5.287, 7.896], [-1.574, 2.551, 7.944], [-10.652, 4.431, 9.683], [-4.524, 2.894, 9.759], [-6.394, 1.992, 9.774], [-5.981, 0.067, 9.758], [-1.726, 2.097, 9.844], [-12.023, 1.717, 9.882], [-7.942, 4.541, 10.203], [-2.674, 3.868, 10.123], [-3.587, 1.108, 10.138], [-9.192, 1.872, 10.453], [-5.337, 4.212, 11.272], [-0.371, 4.663, 11.604], [-1.325, 1.986, 12.152], [-7.21, 1.999, 12.422], [-10.361, 3.271, 12.532], [-10.377, 0.582, 12.552], [-4.201, 1.914, 12.729], [-2.989, 4.638, 12.879], [-7.867, 4.619, 13.38], [-0.648, 4.612, 14.317], [-8.627, 1.974, 14.609], [-5.571, 0.594, 14.781], [-11.729, 1.941, 14.682], [-5.575, 3.271, 14.71], [-2.35, 1.91, 14.788], [-10.404, 4.614, 15.139], [-3.132, 4.571, 15.834], [-8.085, 4.642, 16.369], [-3.876, 1.905, 16.949], [-0.668, 0.563, 16.913], [-6.862, 1.986, 16.973], [-0.673, 3.237, 16.962], [-9.821, 2.031, 16.944], [-5.591, 4.632, 17.381], [-10.524, 4.699, 17.998]]}, "structure_relaxed_in_r2scan": {"lattice_angstrom": [[0.0, 5.329, 0.0], [-12.307, 0.0, 0.0], [1.153, -0.317, 33.474]], "species": ["Ti", "Ti", "Ti", "Ti", "Sb", "Ti", "Ti", "Sb", "Ti", "Ti", "Ti", "Ti", "Ti", "Ti", "Ti", "C", "C", "C", "C", "C", "C", "C", "C", "Si", "Si", "Si", "Si", "Si", "Si", "Si", "Si", "C", "C", "C", "C", "C", "C", "C", "C", "Si", "Si", "Si", "Si", "Si", "Si", "Si", "Si", "C", "C", "C", "C", "C", "C", "C", "C", "Si", "Si", "Si", "Si", "Si", "Si", "Si", "Si", "C", "C", "C", "C", "C", "C", "C", "C", "Si", "Si", "Si", "Si", "Si", "Si", "Si", "Si", "C", "C", "C", "C", "C", "C", "C", "C", "Si", "Si", "Si", "Si", "Si", "Si", "Si", "Si", "C", "C", "C", "C", "C", "C", "C", "C", "Si", "Si", "Si", "Si", "Si", "Si", "Si", "Si", "C", "C", "C", "C", "C", "C", "C", "C", "Si", "Si", "Si", "Si", "Si", "Si", "Si", "Si", "C", "C", "C", "C", "C", "C", "C", "C", "Si", "Si", "Si", "Si", "Si", "Si", "Si", "Si", "Ti", "C", "Ti", "C", "C", "Ti", "Ti", "Ti", "Ti", "Sb", "Ti", "Sb", "Ti", "Ti", "Ti", "Ti", "Sb", "Ti", "Sb", "Ti", "Ti", "Ti", "Sb", "Ti", "Ti", "Ti", "Sb", "Ti", "Ti", "Ti", "Sb", "Ti", "Ti", "Ti", "Sb"], "cartesian_positions_angstrom": [[-4.389, 4.73, -14.664], [-9.381, 3.765, -14.226], [-0.03, 2.25, -14.21], [-6.176, 2.266, -14.236], [-3.123, 1.99, -14.235], [-9.417, 1.22, -14.127], [-1.748, 4.592, -14.001], [-6.91, 4.971, -13.343], [-12.159, 5.285, -12.081], [-10.698, 2.628, -11.907], [-7.775, 2.546, -11.938], [-1.535, 2.674, -11.896], [-3.083, 0.125, -11.885], [-4.63, 2.715, -11.891], [-9.236, 5.262, -11.775], [-12.308, 3.563, -10.427], [-1.538, 0.91, -10.421], [-3.085, 3.585, -10.426], [-10.775, 0.871, -10.396], [-4.584, 0.928, -10.412], [-9.214, 3.519, -10.37], [-6.147, 3.474, -10.384], [-7.723, 0.887, -10.342], [-1.532, 4.466, -9.779], [-12.304, 1.769, -9.772], [-4.661, 4.468, -9.796], [-7.63, 4.424, -9.769], [-10.779, 4.421, -9.748], [-6.158, 1.723, -9.744], [-3.079, 1.818, -9.737], [-9.223, 1.767, -9.694], [-1.54, 4.448, -7.889], [-0.003, 1.781, -7.882], [-4.619, 4.445, -7.891], [-10.77, 4.434, -7.868], [-7.687, 4.427, -7.872], [-6.15, 1.757, -7.852], [-3.07, 1.79, -7.863], [-9.245, 1.769, -7.83], [-3.083, 0.002, -7.251], [-0.002, 0.004, -7.245], [-1.536, 2.674, -7.241], [-4.621, 2.668, -7.243], [-9.225, 5.315, -7.234], [-7.687, 2.656, -7.232], [-10.776, 2.662, -7.225], [-6.154, 5.319, -7.229], [-9.23, -0.007, -5.342], [-10.773, 2.664, -5.338], [-6.153, 5.322, -5.339], [-7.692, 2.66, -5.341], [-3.078, 5.33, -5.354], [-4.615, 2.666, -5.348], [-0.001, 0.002, -5.351], [-1.537, 2.668, -5.349], [-10.77, 4.44, -4.716], [-0.002, 1.777, -4.716], [-7.691, 4.436, -4.714], [-9.23, 1.773, -4.718], [-4.615, 4.44, -4.717], [-6.152, 1.773, -4.718], [-1.54, 4.443, -4.72], [-3.078, 1.778, -4.722], [-10.768, 4.441, -2.831], [0.0, 1.776, -2.831], [-7.692, 4.441, -2.831], [-9.23, 1.776, -2.831], [-4.615, 4.441, -2.831], [-6.153, 1.776, -2.831], [-1.538, 4.441, -2.831], [-3.077, 1.776, -2.831], [0.0, 3.553, -2.204], [-1.538, 0.888, -2.204], [-9.23, 3.553, -2.204], [-10.768, 0.888, -2.204], [-6.153, 3.553, -2.204], [-7.692, 0.888, -2.204], [-3.077, 3.553, -2.204], [-4.615, 0.888, -2.204], [0.0, 3.553, -0.317], [-1.538, 0.888, -0.317], [-9.23, 3.553, -0.317], [-10.768, 0.888, -0.317], [-6.153, 3.553, -0.317], [-7.692, 0.888, -0.317], [-3.077, 3.553, -0.317], [-4.615, 0.888, -0.317], [-9.23, 0.0, 0.314], [-10.768, 2.664, 0.314], [-6.153, 5.329, 0.314], [-7.692, 2.664, 0.314], [-3.077, 5.329, 0.314], [-4.615, 2.664, 0.314], [0.0, 0.0, 0.314], [-1.538, 2.664, 0.314], [-9.23, 0.0, 2.206], [-10.768, 2.664, 2.206], [-6.153, 5.329, 2.206], [-7.692, 2.664, 2.206], [-3.077, 5.329, 2.206], [-4.615, 2.664, 2.206], [0.0, 0.0, 2.206], [-1.538, 2.664, 2.206], [0.0, 3.553, 2.831], [-1.538, 0.888, 2.831], [-9.23, 3.553, 2.831], [-10.768, 0.888, 2.831], [-6.153, 3.553, 2.831], [-7.692, 0.888, 2.831], [-3.077, 3.553, 2.831], [-4.615, 0.888, 2.831], [0.008, 3.549, 4.743], [-1.542, 0.871, 4.742], [-9.223, 3.571, 4.715], [-10.774, 0.889, 4.723], [-6.153, 3.557, 4.708], [-7.685, 0.911, 4.707], [-3.072, 3.55, 4.72], [-4.628, 0.9, 4.716], [-10.755, 4.448, 5.367], [-0.006, 1.768, 5.359], [-7.677, 4.471, 5.313], [-9.231, 1.79, 5.314], [-4.618, 4.45, 5.314], [-6.16, 1.796, 5.367], [-1.536, 4.415, 5.389], [-3.086, 1.77, 5.34], [-4.615, 4.464, 7.161], [-9.233, 1.804, 7.171], [-3.098, 1.765, 7.218], [-10.721, 4.45, 7.27], [-7.639, 4.515, 7.18], [-0.016, 1.747, 7.256], [-6.16, 1.822, 7.302], [-1.529, 4.376, 7.33], [-7.767, 2.77, 7.794], [-10.763, 2.643, 7.838], [-9.145, 0.055, 7.859], [-3.097, 5.307, 7.86], [-4.581, 2.75, 7.858], [-6.092, 0.001, 7.906], [-12.286, 5.303, 7.922], [-1.565, 2.543, 7.948], [-10.648, 4.466, 9.71], [-4.536, 2.904, 9.73], [-6.411, 1.991, 9.742], [-5.918, 0.081, 9.792], [-1.752, 2.077, 9.836], [-11.996, 1.774, 9.944], [-7.912, 4.553, 10.27], [-2.678, 3.877, 10.093], [-3.676, 1.115, 10.145], [-9.168, 1.866, 10.47], [-5.303, 4.13, 11.294], [-0.416, 4.626, 11.589], [-1.414, 1.954, 12.077], [-7.175, 1.934, 12.423], [-10.414, 3.252, 12.47], [-10.422, 0.545, 12.494], [-4.212, 1.793, 12.76], [-2.998, 4.528, 12.884], [-7.893, 4.566, 13.361], [-0.662, 4.579, 14.304], [-8.648, 1.934, 14.622], [-5.601, 0.534, 14.806], [-11.72, 1.918, 14.666], [-5.604, 3.214, 14.686], [-2.325, 1.868, 14.782], [-10.39, 4.594, 15.103], [-3.145, 4.528, 15.818], [-8.081, 4.651, 16.317], [-3.92, 1.861, 16.925], [-0.673, 0.532, 16.888], [-6.887, 1.972, 16.978], [-0.674, 3.197, 16.982], [-9.848, 2.042, 16.914], [-5.584, 4.606, 17.364], [-10.513, 4.696, 17.982]]}}], "notes_on_the_results": {"notes": ["the search could add or remove atoms at the chemical potentials given, as if from a reservoir, and the interface energy includes what that gained; had the two crystals been their only source, with pure elements left over, the same cells would give 1.30 J/m², or less if those elements reacted in turn"]}, "run_times": ["structure search with the learned potential PET-MAD (178 atoms): 743 s on 16 vCPUs (AMD EPYC).", "r²SCAN relaxation in our DFT code (178 atoms): 240 s on 16 vCPUs (AMD EPYC).", "r²SCAN single point in our DFT code (178 atoms): 648 s on 16 vCPUs (AMD EPYC)."]}